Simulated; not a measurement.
{"film": "amorphous In–Ga–Zn oxide (In:Ga:Zn = 2:1:2)", "defect": "one added F", "series": "Added F atoms in amorphous In–Ga–Zn oxide (In:Ga:Zn = 2:1:2), from site to site", "method": "Plane-wave PAW DFT in our DFT code, at the one k-point (¼, ¼, ¼) and at the film's own fixed lattice. r²SCAN found the structures, with the middle of a smooth cutoff at 330 eV in the searches and then at 540 eV. HSE06, DD-PBE0 and HISS are single points at those structures, at 510 eV. DD-PBE0 has 1/ε∞ = 0.265 of exact exchange, by the film's calculated ε∞, and HISS is a double range-separated hybrid. An even number of electrons was relaxed without spin, and then tested for a lower magnetic state in r²SCAN, but not in the hybrids. \"HSE06, relaxed\" is no single point, but has each structure converged again in HSE06. At each charge DFT relaxed starting structures about the site. Where a first round of those gave a form of the wanted sort, with an even number of electrons, a learned potential proposed more. The lowest form of that sort was taken, which needn't be the lowest in the cell. Where hops were searched, it then settled, step by step, into any lower minimum that it reaches with its charge kept, either over less than 0.2 eV or, if that minimum is no hop away, by a way no higher than its lowest hop. The film wasn't annealed about it. Only the ion F⁻ was searched, between the film's atoms or in the place of an O that it pushes out. The first starts lay within about 3.5 Å of the chosen O, and were followed wherever they relaxed to. A formation energy has the Fermi level at the same method's conduction edge, counts F from ½F₂ at rest, and has Kumagai and Oba's correction for a charge's images. The edges are from a 2×2×2 mesh through Γ. Electrons that spread over more than a quarter of the atoms are the band's, and give no value. Atoms' charges and spins, lengths and harmonic wavenumbers are r²SCAN's, the last with all but the defect's own atoms held. A free energy adds the ideal gases, those atoms' modes and an O₂'s spin states, less the chosen O's three modes for each O of the film that those atoms include or replace, and no other change in the film's vibrations or edges. To see whether the glass itself had relaxed, each of r²SCAN's forms was undone and relaxed, which can miss a gain. A form one hop away wasn't, and may include one. It's the end of a hop that was recorded, and others may end lower. In, Ga and Zn count as bonded to O, F or N within 2.65, 2.35 and 2.5 Å, and to Cl within 0.35 more. Two anions are bonded within 2.1 Å, or 2.3 with Cl. A metal's count of O leaves out an added O₂. Its bond to O is broken or made if it passes that length by 0.15 Å on both sides. Coordinates are in Å from the middle of the defect's anions, or from the O that has most of a lone hole, as are a form's distances to the chosen site and to other forms. The film's change leaves out any atom that is added or taken out, with its bonds.", "film's_making": "The film is modelled by 7 cubic, periodic and stoichiometric cells of 161 atoms, with no surface and no hydrogen of their own. A learned potential cooled each from a melt, at 10 K/ps from 1,900 to 700 K, at no pressure. 1 more of this film's cells was dropped for beginning to crystallise. r²SCAN relaxed the cells to zero pressure, though a cube keeps a shear stress of about 1 GPa, and aged them: it put a vacancy (neutral, and +2) or a proton at each O, or a hydride beside each metal atom, relaxed, undid that and relaxed again, and kept any form that was over 0.04 eV lower with no O–O or metal–metal bond. A wider search can still find lower ones. A sputtered or ALD film isn't made so, and its structure may differ.", "known_errors": "At 30 sites of ten such defects in three compositions, r²SCAN's search was repeated with up to twice the starts and other random shakes. Of their 55 forms, 51 kept their energy within 0.05 eV. The other four differed by 0.3 to 0.5 eV (20 to 35% of r²SCAN's mean gap), two each way, so a search can miss a lower form. In cells four times as large, relaxed again in r²SCAN at the lower cutoff and with no new search, 55 formation energies moved by 0.13 eV, and 39 levels by 0.12 (root mean squares; both about 9% of that gap). Those of charged added O, of two holes and of two trapped electrons moved by up to 0.5. At the same structures, 16 r²SCAN levels differed in VASP by 0.04 eV, and 47 formation energies by 0.08 (root mean squares; 3 and 6% of that gap).", "lab_check": "No energy or level of this defect in an amorphous film was compared with a measurement, so those and their trends with composition are unchecked. In crystals, the enthalpies of making ZnF₂ and GaF₃ from their metals' oxides and F₂, with O₂ given off, were compared with measured ones, at 298 K and with r²SCAN's harmonic modes. HSE06's were 2.5% off (0.05 eV for each F; a root mean square), within our bar of 0.2 eV, r²SCAN's and DD-PBE0's 3%, and HISS's 6%. HSE06's gap of amorphous InGaZnO₄ is 21% under measured ones, and DD-PBE0's and HISS's are 8 to 9% over.", "cell": {"atoms": "In28 Ga14 Zn28 O91", "side_Å": 12.72, "film's_density_g/cm³": 6.03}, "site": "cell 4, site 157, an O that was chosen at random, apart from its cell's others, though its defect then led to a lower form of the cell", "cell's_gap_eV": {"r²SCAN": 1.15, "HSE06": 2.26, "DD-PBE0": 3.1, "HISS": 3.19, "HSE06, relaxed": 2.31}, "calculated_static_permittivity_in_the_correction": 13.2, "charges": [{"charge": "−1", "starting_structures": "45", "it_is": "a fluoride ion", "its_anions": [{"atom": "F", "its_metals_(and_how_many_O_each_has)": "Zn at 2.03 Å (4 O), Zn at 2.10 Å (3 O), In at 2.46 Å (5 O)", "Bader_charge_e": -0.82}], "from_the_chosen_site_Å": 4.77, "film's_change": {"furthest_move": "O by 1.88 Å", "move_over_0.5_Å": "3 O", "bonds_broken": "2 Zn–O", "bonds_made": "1 In–O and 2 Zn–O"}, "atoms_within_3.5_Å_xyz": "F 0.00 0.00 0.00; Zn 1.51 -1.35 -0.18; Zn -0.13 1.86 -0.97; In 0.15 -0.73 2.34; O -1.61 1.93 0.22; O 2.15 -0.28 1.40; In -2.69 -0.08 0.21; O -1.89 -1.94 -0.42; O 0.54 -2.44 1.21; O -1.88 -0.05 2.14; Ga 2.15 1.55 1.07; O 1.92 2.15 -0.64; O 0.42 1.22 -2.68; Zn -1.06 1.87 2.16; O 0.87 -2.60 -1.61; Ga -0.92 -2.38 -1.91; O 2.71 -0.59 -1.64; O 0.84 2.47 2.07; Ga 2.25 0.99 -2.48", "its_own_atoms'_wavenumbers_cm⁻¹": [406, 253, 180], "formation_energy_eV": {"r²SCAN": -2.87, "HSE06": -2.79, "DD-PBE0": -3.18, "HISS": -3.37, "HSE06, relaxed": -2.82}, "of_which_the_images'_correction_in_r²SCAN_eV": 0.1, "to_add_for_a_free_energy_eV": {"against": "1 bar of F₂", "100 °C": 0.32}}], "notes": ["Adding this defect and undoing it lowered the cell by 0.08 eV in r²SCAN, so the search began again from the lower cell, in which the chosen O may have moved, and all values are counted from that.", "At charge −1, this is the form into which it settled while its hops were searched, 0.19 eV under the first search's lowest in r²SCAN."], "note_on_the_runs": "A run of rough relaxations has up to four, with the time of all and the steps of the longest.", "run_times": ["rough r²SCAN relaxations of a search, in our DFT code, 31 runs (161 to 162 atoms): 77 to 1,226 s each on 4 vCPUs (AMD EPYC, Intel Xeon).", "relaxations with a learned potential, and not DFT, 2 runs (162 atoms): 4 to 7 s each on one shared H100.", "r²SCAN relaxation and single point, in our DFT code, 4 runs (161 to 162 atoms): 162 to 457 s each on 8 vCPUs (AMD EPYC, Intel Xeon).", "single points in HSE06, DD-PBE0, HISS, with the search for lower states, in our DFT code, 3 runs (161 to 162 atoms): 41 to 53 s each on one H100.", "HSE06 relaxation and single point, in our DFT code, 3 runs (161 to 162 atoms): 23 to 25 s each on one H100.", "r²SCAN force constants by finite differences, in our DFT code, 4 runs (161 to 162 atoms): 144 to 535 s each on 8 vCPUs (AMD EPYC, Intel Xeon).", "the molecule F₂ in each method, with its modes, in our DFT code (2 atoms): 199 s on 8 vCPUs (AMD EPYC).", "rough r²SCAN relaxations of a search, in our DFT code (161 atoms): 46 s on 8 vCPUs (AMD EPYC).", "single points in r²SCAN, HSE06, DD-PBE0, HISS, with the search for lower states, in our DFT code (161 atoms): 139 s on one H100.", "single points in HSE06, with the search for lower states, in our DFT code (161 atoms): 35 s on one H100.", "r²SCAN relaxation and single point, in our DFT code (161 atoms): 18 s on one H200."]}